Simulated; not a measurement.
{"formula": "Sc4Pd2Zn", "space_group": "R-3m", "property": "Bader charges", "method": {"name": "r²SCAN, with Bader's analysis of the density", "program": "our DFT code", "known_error": "In our tests on over 100 crystals, our DFT code's and VASP's mean charges of an element differed by 0.01 e in the median, and by about 0.3 e at most, in perchlorates, where our DFT code's match a calculation with all the electrons."}, "notes": ["Sites are numbered by element in the order of the structure's list, and are given only where an element's atoms differ by 0.05 e or more.", "A Bader charge is not an oxidation state: in a salt it's usually smaller, and in an alloy it also counts how the atoms share the space.", "Our own script averages the atoms' charges, and gives any maximum of the density on a bond between two like atoms of a non-metal or metalloid to those atoms.", "Electrons between the atoms, as in an electride, count as an atom's unless the density has a maximum there."], "values": {"mean_charges_e": {"Sc": 1.48, "Pd": -2.43, "Zn": -1.06}, "charges_of_unlike_sites_e": {"Sc1": 1.44, "Sc2": 1.51}, "mean_basin_volumes_Å3": {"Sc": 12.7, "Pd": 33.6, "Zn": 21.1}}, "structure": {"cell": {"a": 4.644, "c": 22.355}, "sites": [["Sc", "6c", 0, 0, 0.1282], ["Sc", "6c", 0, 0, 0.3799], ["Pd", "6c", 0, 0, 0.2528], ["Zn", "3a", 0, 0, 0]], "relaxed_in": "r²SCAN", "starting_structure": "a calculated one from the Alexandria database"}, "ground_state": {"method": "r²SCAN", "program": "our DFT code", "energy_above_hull_meV_per_atom": 83, "magnetic_order": "none"}, "run_times": {"this_property": ["Our DFT code, r²SCAN single point with Bader charges (7 atoms, 864 k-points): 18 s on 4 vCPUs (AMD EPYC)."]}}